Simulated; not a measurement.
{"formula": "Zr5Pt3", "space_group": "P6_3/mcm", "property": "Raman spectrum", "method": {"name": "harmonic modes at Γ, from force constants by perturbation theory in r²SCAN", "program": "The DFT code, with our own scripts for the modes and their symmetries", "known_error": "In our tests on 8 metals, half of 23 measured Raman lines were met within 2.1%, but three were 13 to 15% off."}, "notes": ["The lines' areas aren't calculated.", "The k-points can move a metal's low modes far: in our tests a denser mesh raised one by half in one metal, and made a large imaginary one real in another.", "The values leave out spin–orbit coupling."], "caution": "Some of these results are doubtful; see the notes after them.", "structure": {"cell": {"a": 8.274, "c": 5.371}, "sites": [["Zr", "4d", "1/3", "2/3", 0], ["Zr", "6g", 0.2468, 0, 0.25], ["Pt", "6g", 0.6039, 0, 0.25]], "relaxed_in": "r²SCAN", "starting_structure": "a calculated one from the Materials Project"}, "values": {"lines_allowed_by_symmetry": 10, "strongest_line_cm-1": null, "strongest_line_percent_of_area": null, "strongest_line_efficiency_1e-9_per_cm_per_sr": null, "total_efficiency_1e-9_per_cm_per_sr": null, "lines": [{"frequency_cm-1": 14, "symmetry": "E1g", "kinetic_energy_and_motion": "Pt 65%, Zr 35%"}, {"frequency_cm-1": 81, "symmetry": "E2g", "kinetic_energy_and_motion": "Pt 80%, Zr 20%"}, {"frequency_cm-1": 86, "symmetry": "A1g", "kinetic_energy_and_motion": "Pt 99%"}, {"frequency_cm-1": 92, "symmetry": "E1g", "kinetic_energy_and_motion": "Zr 72%, Pt 28%"}, {"frequency_cm-1": 95, "symmetry": "E2g", "kinetic_energy_and_motion": "Pt 75%, Zr 25%"}, {"frequency_cm-1": 111, "symmetry": "E2g", "kinetic_energy_and_motion": "Zr 61%, Pt 39%"}, {"frequency_cm-1": 127, "symmetry": "E1g", "kinetic_energy_and_motion": "Zr 93%"}, {"frequency_cm-1": 136, "symmetry": "E2g", "kinetic_energy_and_motion": "Zr 95%"}, {"frequency_cm-1": 178, "symmetry": "A1g", "kinetic_energy_and_motion": "Zr 99%"}, {"frequency_cm-1": 212, "symmetry": "E2g", "kinetic_energy_and_motion": "Zr 100%"}], "optical_modes_by_where_symmetry_allows_them": {"Raman": "2A1g + 3E1g + 5E2g", "infrared": "2A2u + 4E1u", "neither Raman nor infrared": "3A2g + B1g + 3B1u + 2B2g + 2B2u + 3E2u"}}, "ground_state": {"method": "r²SCAN", "program": "dft", "energy_above_hull_meV_per_atom": 16, "magnetic_order": "none"}, "notes_on_the_results": {"notes": ["In r²SCAN the crystal has no gap, so any laser would be in resonance.", "The lowest frequency is too near zero to tell whether the crystal would distort, since for such a vibration a real one under 20 cm⁻¹ can't be told from an imaginary one.", "In its harmonic spectrum, by frozen waves, a mode at Γ or on the zone's boundary is too soft, beside the calculation's noise, to be sure of its frequency or that it's real."]}, "run_times": {"this_property": ["r²SCAN DFPT Γ-point phonons with their ground state (16 atoms, 324 k-points): 18 min on 16 vCPUs (AMD EPYC)."]}}